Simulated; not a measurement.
{"series": "Zr adatoms on metals' hcp (10-10) faces", "what_changes": "the substrate's metal", "about": "These values are gathered from the members' own records, and the series may have further members that aren't given here. A pair of members is compared in the methods that have both. The methods disagree on it if two put it in opposite orders, each by more than any stated margin, and it's otherwise too close to tell if one is within that margin. Signs are counted likewise. A percentage is null where the mean size is within the margin. Agreement between methods doesn't show that they're right.", "quantities": [{"quantity": "barrier for hopping, in the easiest direction, in eV", "methods_and_checks": ["Plane-wave PAW in the DFT code. Sites and paths were searched on a learned potential that was corrected to each member's first method, and were converged in every semilocal one, while any hybrid's values are single points. A barrier for hopping is the highest saddle on the lowest route that was found from the adatom's lowest site to a copy of it, less that site's energy. On flat faces, mostly of metals, r²SCAN+rVV10's barriers have a median error of 26% against 87 measurements, which misses our mark of 20%."], "members": [{"member": "Co(10-10)", "RPBE": 0.066, "r²SCAN+rVV10": 0.077}, {"member": "Ru(10-10)", "note": "Its own record lists a doubt.", "PBEsol": 0.058, "r²SCAN+rVV10": 0.08, "RPBE": 0.059}], "agreement": {"margin": 0.02, "r²SCAN+rVV10 against RPBE": {"on_each_member's_sign": {"agree": 2, "disagree": 0}, "on_each_pair's_order": {"agree": 0, "disagree": 0, "too_close_to_tell": 1}, "mean_difference": 0.016, "mean_absolute_difference_as_percent_of_the_mean_size": 25.6, "mean_absolute_difference_in_changes_between_members_as_percent_of_their_mean_size": null}}}, {"quantity": "barrier for hopping, in any other direction, in eV", "methods_and_checks": ["Plane-wave PAW in the DFT code. Sites and paths were searched on a learned potential that was corrected to each member's first method, and were converged in every semilocal one, while any hybrid's values are single points. A barrier for hopping is the highest saddle on the lowest route that was found from the adatom's lowest site to a copy of it, less that site's energy. On flat faces, mostly of metals, r²SCAN+rVV10's barriers have a median error of 26% against 87 measurements, which misses our mark of 20%."], "members": [{"member": "Co(10-10)", "RPBE": 1.044, "r²SCAN+rVV10": 1.208}, {"member": "Ru(10-10)", "note": "Its own record lists a doubt.", "PBEsol": 1.222, "r²SCAN+rVV10": 1.276, "RPBE": 1.073}], "agreement": {"margin": 0.02, "r²SCAN+rVV10 against RPBE": {"on_each_member's_sign": {"agree": 2, "disagree": 0}, "on_each_pair's_order": {"agree": 1, "disagree": 0}, "mean_difference": 0.183, "mean_absolute_difference_as_percent_of_the_mean_size": 17.3, "mean_absolute_difference_in_changes_between_members_as_percent_of_their_mean_size": 134.5}}}, {"quantity": "adsorption energy, in eV", "methods_and_checks": ["Plane-wave PAW in the DFT code. Sites and paths were searched on a learned potential that was corrected to each member's first method, and were converged in every semilocal one, while any hybrid's values are single points. An adsorption energy is from the clean slab and the free atom, and is negative where the atom binds. Against 26 measured adsorption energies of metal atoms, nearly all on metals, r²SCAN+rVV10's median error is 26% (0.53 eV; always guessing the measured median gives 15%), and it binds too strongly in 21. That misses our mark of 10%."], "members": [{"member": "Co(10-10)", "RPBE": -6.047, "r²SCAN+rVV10": -6.326}, {"member": "Ru(10-10)", "note": "Its own record lists a doubt.", "PBEsol": -8.152, "r²SCAN+rVV10": -7.4, "RPBE": -6.848}], "agreement": {"margin": 0.02, "all methods": {"on_each_member's_sign": {"agree": 2, "disagree": 0}, "on_each_pair's_order": {"agree": 1, "disagree": 0}}, "r²SCAN+rVV10 against RPBE": {"on_each_member's_sign": {"agree": 2, "disagree": 0}, "on_each_pair's_order": {"agree": 1, "disagree": 0}, "mean_difference": -0.416, "mean_absolute_difference_as_percent_of_the_mean_size": 6.4, "mean_absolute_difference_in_changes_between_members_as_percent_of_their_mean_size": 34.1}}}]}